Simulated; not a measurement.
{"formula": "YBO3", "space_group": "R-3c", "property": "spin–orbit splittings at the band edges", "method": {"name": "r²SCAN with spin–orbit coupling", "program": "dft", "known_error": "In our tests on 11 semiconductors with no atom heavier than tellurium, r²SCAN's split-off energies were typically 5% under the measured ones (in Carrier and Wei, arXiv:cond-mat/0403409), while its gaps are usually too narrow, and its spin splittings have had only one test against measurement (Sakano et al., arXiv:1205.3005)."}, "notes": ["The bands, and so the gap, were made self-consistent with spin–orbit coupling, with no atom moved.", "The crystal has an inversion, which with time reversal keeps every level twofold, so no band's spins are split.", "Coordinates of k are in the reciprocal axes of the conventional cell.", "The remaining notes are on the crystal's structure and ground state.", "The gap in r²SCAN is typically 20 to 30% too narrow, by our tests."], "structure": {"cell": {"a": 4.975, "c": 16.631}, "sites": [["Y", "6b", 0, 0, 0], ["B", "6a", 0, 0, 0.25], ["O", "18e", 0.277, 0, 0.25]], "relaxed_in": "r²SCAN", "starting_structure": "a calculated one from the Alexandria database"}, "values": {"r²SCAN_gap_without_the_coupling_eV": 5.8, "r²SCAN_gap_with_the_coupling_eV": 5.8, "valence_top_at": "zone-boundary point k = (0, 0.5, 1)", "conduction_bottom_at": "zone-boundary point k = (0, 0.5, 1)", "valence_spin_splitting_meV": 0, "valence_spin_splitting_coefficient_α_eV_Å": 0, "conduction_spin_splitting_meV": 0, "conduction_spin_splitting_coefficient_α_eV_Å": 0}, "ground_state": {"method": "r²SCAN", "program": "dft", "energy_above_hull_meV_per_atom": 32, "magnetic_order": "none"}, "notes_on_the_results": {"notes": ["Without the coupling, neither edge is a threefold level that lies clear of the other bands, so no split-off energy is given.", "The remaining notes are on the crystal's structure and ground state.", "The crystal lies 32 meV per atom above another structure of this formula, one from the Materials Project in space group Cmcm."]}, "run_times": {"this_property": ["r²SCAN+SOC single point with band energies (10 atoms, 108 k-points, with a search for the band edges over many further k-points): 6 s on 16 vCPUs (AMD EPYC)."]}}